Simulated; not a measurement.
{"formula": "Rb3Ca2Br2Cl5", "space_group": "I4/mmm", "property": "band gap", "method": {"name": "HSE06, without phonons or spin–orbit coupling, but for the values that name the coupling", "program": "dft"}, "notes": ["The change that spin–orbit coupling makes to the gap is from HSE06 made self-consistent with it.", "Coordinates of k are in the reciprocal axes of the conventional cell."], "values": {"band_gap_eV": 5.89, "gap_type": "indirect", "valence_top_at": "zone-boundary point k = (0.5, 0.5, 0)", "conduction_bottom_at": "Γ", "least_direct_gap_eV": 5.92, "least_direct_gap_at": "Γ", "band_gap_with_spin_orbit_eV": 5.76, "gap_type_with_spin_orbit": "direct", "valence_top_with_spin_orbit_at": "Γ", "least_direct_gap_with_spin_orbit_eV": 5.76}, "structure": {"cell": {"a": 5.309, "c": 27.661}, "sites": [["Rb", "2a", 0, 0, 0], ["Rb", "4e", 0, 0, 0.1787], ["Ca", "4e", 0, 0, 0.4028], ["Br", "4e", 0, 0, 0.3003], ["Cl", "2b", 0, 0, 0.5], ["Cl", "8g", 0, 0.5, 0.0936]], "relaxed_in": "r²SCAN+rVV10", "starting_structure": "a calculated one from the Alexandria database"}, "ground_state": {"method": "r²SCAN+rVV10", "program": "dft", "energy_above_hull_meV_per_atom": 10, "band_gap_eV": 5.27, "magnetic_order": "none"}, "notes_on_the_results": {"on_the_method": {"known_error": "In our tests on ten ionic halides to which it gave 4 to 6 eV, HSE06 was 1.1 to 2.6 eV narrower than the measured band gap."}}, "run_times": {"this_property": ["HSE06 single point with band energies (12 atoms, 25 k-points, bands at 5 k-points): 24 s on 16 vCPUs (Intel Xeon).", "r²SCAN+SOC single point with band energies (12 atoms, 25 k-points, with a search for the band edges over many further k-points): 18 s on 16 vCPUs (Intel Xeon).", "HSE06+SOC single point with band energies (12 atoms, 25 k-points, bands at 1 k-point): 50 s on 32 vCPUs (Intel Xeon).", "r²SCAN single point, 2 runs (12 atoms): 10 s (25 k-points) and 18 s (100 k-points) on 4 vCPUs (Intel Xeon).", "r²SCAN single point with band energies, 2 runs (12 atoms, 25 k-points): 14 s (bands at 7 k-points) and 24 s (bands at 30 k-points) on 4 vCPUs (Intel Xeon).", "Together these used 42 vCPU-minutes."]}}